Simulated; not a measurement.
{"formula": "ZnInGaO4", "space_group": "R3m", "property": "point defect", "of": {"defect": "As on In's site"}, "method": {"name": "HSE06 supercell at one k-point, with the atoms relaxed from where r²SCAN left them after a search in PBEsol, and corrected for its size, with r²SCAN's changes of energy in a larger supercell of 175 atoms", "program": "VASP 6.6.1, with our DFT code for the band gap and the permittivities, and pydefect 0.10.1 for the correction", "known_error": "This sort of defect wasn't checked systematically, but donors' levels deeper than 0.1 eV were 0.3 eV from measured ones on average, and anion vacancies' 0.5 eV; those tests had no larger supercell and no relaxation in the hybrid. This method failed a later check on impurities of many sorts, though it would have passed without the cases in Ge. It missed 11 of 52 measured levels, and we allowed at most a fifth. With each missed one put at a band edge, it was off by 17% of the gap on average, and a guess of mid-gap by 24%. That leaves out 54 more, which it hadn't settled or hadn't been run for. Of the 33 in hosts other than Ge it missed 2, and was off by 9%, against that guess's 24%."}, "notes": ["Charges from +2 to 0 were calculated, in a supercell of 63 atoms whose images lie 9.9 Å apart. There, at one mean-value k-point, away from Γ, VASP relaxed 13 defect structures with PBEsol, and then, with r²SCAN, the best at each charge that the defect held. A relaxation stops, often at its first step in the second functional, once it is predicted to gain under 4 meV more in the first or 8 meV in the second, and that gain is counted. One that runs out of steps may have up to 50 meV left. The size correction (after Kumagai and Oba) uses a static permittivity of 9.4 to 13.0 by axis.", "Only the nearest neighbours are listed, so longer bonds may be left out.", "The remaining notes are on the crystal's structure and ground state.", "The gap of an oxide of Zn, Cd, In or tetravalent Sn in r²SCAN is often half the real one."], "caution": "Some of these results are doubtful; see the notes after them.", "structure": {"cell": {"a": 3.311, "c": 25.764}, "sites": [["Zn", "3a", 0, 0, 0], ["In", "3a", 0, 0, 0.2157], ["Ga", "3a", 0, 0, 0.4316], ["O", "3a", 0, 0, 0.0977], ["O", "3a", 0, 0, 0.3553], ["O", "3a", 0, 0, 0.5074], ["O", "3a", 0, 0, 0.9235]], "relaxed_in": "r²SCAN", "starting_structure": "a calculated one from the Materials Project"}, "values": {"host_band_gap_eV": 3.03, "stable_charges": null, "transition_levels": [{"charges": "+2/0", "above_valence_band_eV": null, "below_conduction_band_eV": null}]}, "ground_state": {"method": "r²SCAN", "program": "our DFT code", "energy_above_hull_meV_per_atom": 22, "magnetic_order": "none"}, "notes_on_the_results": {"notes": ["VASP then relaxed the perfect cell and four of the defect's structures in HSE06, on the same lattice. The perfect cell's atoms moved by up to 0.02 Å, which gained 0.02 eV, and the defect's structures were given the same moves beforehand. The valence-band top is the perfect cell's highest level, moved by r²SCAN's step from its k-point to the true top. The gap of 3.03 eV is HSE06's by our DFT code on r²SCAN's structure, plus the 0.02 eV by which relaxing widened it at the cell's k-point.", "With r²SCAN, VASP also relaxed the states that are stable or nearly so in a larger supercell, of 175 atoms whose images lie 12.8 Å apart, and corrected them likewise. That changed their energies by −0.06 eV at +2, 0.00 eV at +1 and +0.01 eV at 0. HSE06 wasn't run in that cell, and its energies at those charges are given the same changes.", "As the Fermi level rises through the gap, the defect's charge seems to go from +2 to 0. (+2/0) isn't settled: at a charge of +1, the study in r²SCAN, with self-interaction taken out, traps its electron, and the hybrid binds it less than that study does, and by under 0.6 eV if at all, starting from a structure from that study. Whatever that state's energy, the charges +2 and 0 cross 2.54 eV above the valence-band top and 0.49 eV below the conduction-band bottom. The charge of 0 may not be stable at all, since the state at a charge of +1 may lie lower. No negative state was found to be stable in the gap.", "Counting from the valence-band top, the study from r²SCAN's energies, in HSE06's gap of 3.01 eV on r²SCAN's structure, has (+2/+1) at 2.33 eV; (+1/0) unsettled at 2.57 eV. That study's energy at a charge of +1 isn't plain r²SCAN's, whose self-interaction tends to spread a carrier. The trapped electron's energy is taken from its orbital, as calculated in the same structure without that carrier. Not all of that study's levels are settled.", "At a charge of +2, it has 6 O at 1.89 Å, where In had 6 O at 2.18 Å. At a charge of 0, it has 6 O at 2.08 to 2.25 Å, where In had 6 O at 2.18 Å.", "The defect's own relaxation in HSE06 gained 0.02 eV at +2 and 0.01 eV at 0. With self-interaction taken out, the study in r²SCAN traps an electron 0.68 eV from the conduction-band bottom, at a charge of +1. Methods can differ by half an eV or more on such a carrier, even on one structure.", "No run was made at a negative charge, since the search stops where PBEsol shows no level of the defect's own for more electrons, so such a state isn't ruled out.", "These further numbers aren't settled. A state at a charge of +1 isn't counted, since a carrier is bound less than in r²SCAN with its self-interaction taken out. If it is counted, then by HSE06's own states, at +2, +1 and 0, the metastable (+2/+1) lies 0.15 eV below the conduction-band bottom.", "HSE06 often makes so wide a gap too narrow, by a few tenths of an eV or, in the widest, by over 2 eV, so levels may lie further from one edge or both than is given, and one just inside the true gap may be missed.", "This defect has settled charges or levels only in DD-RSH-CAM, so no other functional confirms them.", "Across a series of dopants on In's site in this crystal, r²SCAN, HSE06 and DD-RSH-CAM only partly agree on the trend of the levels that all three give as values. Among 10 dopants, 23 pairs of those levels have the same charges and lie at least 5% of the gap apart in some functional, and all three put 18 of these pairs in the same order. That leaves out any level that one of them doesn't settle, on which they may agree less. On whether a dopant can turn positive, negative, both or neither anywhere in the gap, they agree for 10 of the 11 whose stable charges all three give."]}, "run_times": {"this_property": ["Our DFT code, r²SCAN single point (7 atoms, 121 k-points): 4 s on 4 vCPUs (AMD EPYC).", "Our DFT code, HSE06 single point with band energies (7 atoms, 121 k-points, bands at 3 k-points): 31 s on 16 vCPUs (AMD EPYC).", "Our DFT code, r²SCAN single point with band energies (7 atoms, 432 k-points, bands at 4 k-points): 5 s on 4 vCPUs (AMD EPYC).", "Our DFT code, r²SCAN DFPT Γ-point phonons, permittivity and Born charges with their ground state (7 atoms, 256 k-points, further k-points of its own for the field's response): 15 s on 16 vCPUs (AMD EPYC).", "pydefect, finite-size charge corrections, 16 runs: 2 to 6 s each on 4 vCPUs, summing to 37 s.", "Its runs, timed or not, include those on the perfect crystal, and the semilocal search for the defect's structures."]}}